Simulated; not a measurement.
{"formula": "Ba2Hf3S8", "space_group": "C2/m", "property": "large polarons", "method": {"name": "r²SCAN+rVV10, by Fröhlich's model and Feynman's solution of it, from the band masses, the Born charges and the vibrations at Γ, with the response to a field in r²SCAN", "program": "dft", "known_error": "In our tests on six simple semiconductors and halides, the electrons' coupling lay within 20% of the value that follows from measurements in five (listed by Devreese, arXiv:cond-mat/0004497) and was half of it in CuCl (whose measured phonon we took from memory), and holes, edges of d or f bands and compounds of Pb, Bi or Po weren't tested."}, "notes": ["Spin–orbit coupling is left out. Where an edge is made of the levels of Hf, other than s levels, it can change that carrier's mass severalfold, and the other values change with the mass.", "Masses are in electron masses, at the polar phonons' energy from each band edge, and α is the Fröhlich coupling. The model leaves out short-range forces, which can trap a carrier whatever its α.", "Here k is in the reciprocal vectors of the cell that is given.", "The remaining notes are on the crystal's structure and ground state.", "The gap in r²SCAN+rVV10 is typically 20 to 30% too narrow, by our tests."], "structure": {"cell": {"a": 14.876, "b": 7.57, "c": 6.53, "beta": 108.08}, "sites": [["Ba", "4i", 0.2631, 0, 0.8274], ["Hf", "2a", 0, 0, 0], ["Hf", "4h", 0, 0.2617, 0.5], ["S", "4i", 0.0983, 0, 0.3969], ["S", "4i", 0.3909, 0, 0.5355], ["S", "8j", 0.0987, 0.2317, 0.8921]], "relaxed_in": "r²SCAN+rVV10", "starting_structure": "a calculated one from the Alexandria database"}, "values": {"electron_frohlich_coupling": null, "electron_polaron_binding_meV": null, "electron_polaron_mass_m_e": null, "hole_frohlich_coupling": null, "hole_polaron_binding_meV": null, "hole_polaron_mass_m_e": null, "mean_longitudinal_polar_phonon_meV": 34}, "ground_state": {"method": "r²SCAN+rVV10", "program": "dft", "energy_above_hull_meV_per_atom": 54, "magnetic_order": "none"}, "notes_on_the_results": {"notes": ["ε∞ is 5.65 and ε₀ is 17.4, and 1/ε∞ − 1/ε₀, as a mean over directions, is 0.119. The longitudinal polar modes that screen most lie between 23 and 44 meV.", "Electrons, at a point near k = (0.05, 0.13, 0.48): the conductivity mass is 0.72, and α uses ⟨√m⟩² = 0.77. Summed over the polar modes, α is 2.11, and with a mean phonon of 34 meV the length √(ħ/2mω) is 12.1 Å. The polaron is bound by 73.4 meV, and its mass is 1.1. None of these numbers for the electrons counts as a value, since in r²SCAN+rVV10 another valley at Γ, or a flat stretch of the band, lies within 0.05 eV of their edge, and the model leaves that out.", "Holes, at the zone-boundary point k = (0.5, 0.5, −0.5): the conductivity mass is 0.71, and α uses ⟨√m⟩² = 2.0. Summed over the polar modes, α is 3.43, and with a mean phonon of 34 meV the length √(ħ/2mω) is 7.5 Å. The polaron is bound by 121 meV, and its mass is 1.1. With the band's anisotropy, the coupling is taken to add to the polaron's mass as α = 2.38 would in a round band. By direction and band, the masses run from about 0.98 to 25 or more, so one mass stands for them only roughly. None of these numbers for the holes counts as a value, since in some directions their band turns back short of the energy at which its mass is fitted, which can make the conductivity mass several times too light, and since in r²SCAN+rVV10 another valley at a point near k = (0.66, 0, −0.12), or a flat stretch of the band, lies within 0.05 eV of their edge, and the model leaves that out."]}, "run_times": {"this_property": ["r²SCAN+rVV10 finite-difference Γ-point phonons with their ground state (13 atoms, 48 k-points): 3.3 min on 16 vCPUs (AMD EPYC).", "r²SCAN DFPT permittivity and Born charges with their ground state (13 atoms, 48 k-points, further k-points of its own for the field's response): 44 s on 16 vCPUs (AMD EPYC).", "r²SCAN+rVV10 single point with band energies, 2 runs (13 atoms, 30 k-points): 18 s (bands at 189 k-points) and 33 s (bands at 393 k-points) on 16 vCPUs (AMD EPYC).", "r²SCAN+rVV10 single point with band energies, 5 runs (13 atoms, 30 k-points): from 11 s (bands at 1 k-point) to 19 s (bands at 22 k-points) on 4 vCPUs (AMD EPYC), summing to 68 s.", "Together these used 83 vCPU-minutes."]}}